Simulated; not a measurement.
{"formula": "Cu3RhO6", "space_group": "R3", "property": "relaxed structure and formation energy", "method": {"name": "r²SCAN", "program": "dft", "known_error": "On oxides and halides in our tests, it missed measured formation enthalpies by 0.07 eV per atom and volumes by 1% on average. Its competing phases and elements may have used any of our builds. Put on one zero, their energies agreed within 0.13 meV per atom in nine of ten, but about one magnetic run in fifty ended in another state."}, "notes": ["A learned potential took the relaxation's first steps, and DFT finished it. No distortion of lower symmetry was looked for, except any that an order of spins or orbitals brings, so the crystal may be unstable against one.", "The hull is built from a list of measured and predicted phases of these elements, in the same method. Most of those were relaxed by a learned potential and then loosely by DFT, which in a few left the potential's cell as it was.", "In our tests the cohesive energies of 22 transition metals missed by 0.4 eV per atom on average, and a compound carries its elements' errors in proportion.", "A label such as Cu1 counts that element's sites, in the structure's order.", "The formation energy is relative to fcc Cu, fcc Rh and O₂ molecules.", "Our list of phases has no other structure of this formula, so none was compared.", "r²SCAN can choose the wrong magnetic order, or give one to a crystal that really has none."], "caution": "Some of these results are doubtful; see the notes after them.", "structure": {"cell": {"a": 5, "c": 13.481}, "sites": [["Cu", "3a", 0, 0, 0], ["Cu", "3a", 0, 0, 0.1998], ["Cu", "3a", 0, 0, 0.4952], ["Rh", "3a", 0, 0, 0.6934], ["O", "9b", 0.0066, 0.7004, 0.5962], ["O", "9b", 0.027, 0.3617, 0.7625]], "relaxed_in": "r²SCAN", "before_relaxation": {"source": "a calculated one from the Alexandria database", "space_group": "R3", "cell": {"a": 5.075, "c": 13.633}, "sites": [["Cu", "3a", 0, 0, 0], ["Cu", "3a", 0, 0, 0.2025], ["Cu", "3a", 0, 0, 0.4936], ["Rh", "3a", 0, 0, 0.6939], ["O", "9b", 0.0074, 0.7001, 0.5969], ["O", "9b", 0.0286, 0.3593, 0.7624]]}}, "values": {"formation_energy_eV_per_atom": -0.696, "energy_above_hull_meV_per_atom": 58, "cohesive_energy_eV_per_atom": 4.11, "band_gap_eV": 0.22, "gap_is_direct": false, "least_direct_gap_eV": 0.32, "density_g_per_cm3": 6.65, "volume_Å3_per_atom": 9.73, "magnetic_order": "ferrimagnetic", "kind_of_order_is_decided_in_this_method": true, "net_moment_μB_per_formula_unit": 2.0, "dimensions_of_bonding": 3, "is_polar": true, "nearest_neighbours_Å": {"Cu–O": 1.95, "Rh–O": 1.98}, "neighbours": {"Cu1": "6 O (3 at 1.97 and 3 at 2.00 Å) [CuO₆ octahedron, angles 83 to 99°]", "Cu2": "6 O (3 at 1.96 and 3 at 2.07 Å) [CuO₆ octahedron, angles 79 to 103°]", "Cu3": "6 O (3 at 1.95 and 3 at 2.04 Å) [CuO₆ octahedron, angles 80 to 101°]", "Rh": "6 O (3 at 1.98 and 3 at 2.00 Å) [RhO₆ octahedron, angles 82 to 100°]", "O1": "3 Cu (1 at 1.96, 1 at 1.97 and 1 at 2.04 Å) and 1 Rh at 2.00 Å", "O2": "3 Cu (1 at 1.95, 1 at 2.00 and 1 at 2.07 Å) and 1 Rh at 1.98 Å"}, "shortest_distances_of_other_pairs_Å": {"Cu–Rh": 2.67, "Cu–Cu": 2.69}, "lowest_mixture_of_other_formulas": [{"formula": "Cu3O4", "space_group": "P2_1/c", "share_of_atoms": 0.7, "formation_energy_eV_per_atom": -0.668, "structure_is_by_analogy": true}, {"formula": "RhO2", "space_group": "P4_2/mnm", "share_of_atoms": 0.3, "formation_energy_eV_per_atom": -0.956, "structure_is_from": "the Materials Project"}], "energy_above_that_mixture_meV_per_atom": 58}, "notes_on_the_results": {"notes": ["Through its 6 O, Cu1 shares a face with 1 Cu, edges with 3 Rh, and corners with 9 Cu (Cu–O–Cu 120 to 135°). Through its 6 O, Cu2 shares a face with 1 Cu, edges with 3 Cu, and corners with 3 Cu (Cu–O–Cu 120°) and 6 Rh. Through its 6 O, Cu3 shares a face with 1 Rh, edges with 3 Cu, and corners with 6 Cu (Cu–O–Cu 133 to 135°) and 3 Rh. Through its 6 O, Rh shares a face with 1 Cu, edges with 3 Cu, and corners with 9 Cu.", "The band gap is indirect, from a point near k = (0.16, 0.06, 0.97) to a point near k = (0.61, −0.27, 0.33). Both edges of the gap belong to the minority spin. The least direct gap within one spin lies at a point near k = (0.1, 0.09, 0.98). Here k is in the reciprocal axes of the conventional cell.", "Without a U, the gap in r²SCAN of a compound with moments on an open d shell can be several times too narrow."]}, "run_times": {"relaxation_and_ground_state": ["The learned potential PET-MAD, first guess at the structure, which DFT may not use (10 atoms): 12 s on 4 vCPUs (AMD EPYC).", "r²SCAN single point, 13 runs (10 atoms): from 11 s (320 k-points, light settings) to 26 s (432 k-points, spin-polarised) on 4 vCPUs (AMD EPYC), summing to 3.9 min.", "r²SCAN single point, 24 runs (spin-polarised): from 10 s (20 atoms, 196 k-points, light settings) to 29 s (20 atoms, 200 k-points, light settings) on 16 vCPUs (AMD EPYC), summing to 8.0 min.", "r²SCAN relaxation, 4 runs (spin-polarised): from 11 s (10 atoms, 6×6×6 k-mesh, 6 steps) to 45 s (20 atoms, 200 k-points, 6 steps) on 16 vCPUs (AMD EPYC), summing to 83 s.", "r²SCAN single point (10 atoms, 320 k-points, spin-polarised, light settings): 50 s on 4 vCPUs (AMD EPYC).", "r²SCAN single point with band energies, 3 runs (10 atoms, 432 k-points, spin-polarised): from 10 s (bands at 30 k-points) to 23 s (bands at 250 k-points) on 16 vCPUs (AMD EPYC), summing to 46 s.", "Together these used 3.0 vCPU-hours."]}}